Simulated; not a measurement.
{"formula": "EuNi9In2", "space_group": "P4/mbm", "property": "magnetic ground state among collinear orders", "method": {"name": "r²SCAN", "program": "dft", "known_error": "On metals of V to Ni other than oxides and halides in our tests, it told rightly whether a magnet has a net moment or is an antiferromagnet in 82 of 96, made strong magnets' net moments 14% too large on average, and gave moments to 13 of 22 that have no magnetic order. Its competing phases and elements may have used any of our builds. Put on one zero, their energies agreed within 0.13 meV per atom in nine of ten, but about one magnetic run in fifty ended in another state."}, "notes": ["The moments are spins alone, and a site's is that within a sphere whose radius is about 0.4 of its atom's shortest bond.", "A label such as Ni1 counts that element's sites, in the structure's order.", "r²SCAN puts Eu's filled 4f levels too high, which narrows the gap of a compound of divalent Eu or closes it, and its volume can be 5% too small. It also binds trivalent Eu too weakly, by about 0.6 eV for each Eu atom beyond its usual error, in our test against measurement.", "Plain r²SCAN's moments in the antiferromagnetic metals that we tested were about right where the measured ones are large, but 1 to 2 μB too high where those are about 2 μB or less. Plain r²SCAN also gives moments, small or large, to many metals that have no magnetic order."], "caution": "Some of these results are doubtful; see the notes after them.", "values": {"magnetic_order": "antiferromagnetic", "kind_of_order_is_decided_in_this_method": false, "net_moment_μB_per_formula_unit": 0.0, "site_moments_μB": {"Eu": [6.63, -6.63], "Ni1": [0.54, -0.54], "Ni2": [0.67, -0.67], "Ni3": [0.46, -0.46]}, "list_of_orders": [{"order": "the ground state's order (spins opposed in all of the Ni3–Ni3 pairs at 2.46 Å, none of the Ni2–Ni2 pairs at 2.55 Å, all of the Eu–Eu pairs at 5.79 Å and half of the Eu–Ni2 pairs at 3.03 Å)", "energy_meV_per_magnetic_atom": -16.2}, {"order": "Eu opposed to Ni (spins opposed in none of the Ni3–Ni3 pairs at 2.46 Å, none of the Ni2–Ni2 pairs at 2.55 Å, none of the Eu–Eu pairs at 5.79 Å and all of the Eu–Ni2 pairs at 3.03 Å)", "energy_meV_per_magnetic_atom": -14.7}, {"order": "spins opposed in none of the Ni3–Ni3 pairs at 2.46 Å, none of the Ni2–Ni2 pairs at 2.55 Å, all of the Eu–Eu pairs at 5.79 Å and half of the Eu–Ni2 pairs at 3.03 Å", "energy_meV_per_magnetic_atom": -8.6}, {"order": "parallel spins", "energy_meV_per_magnetic_atom": 0}]}, "structure": {"cell": {"a": 8.18, "c": 4.884}, "sites": [["Eu", "2a", 0, 0, 0], ["Ni", "2c", 0, 0.5, 0.5], ["Ni", "8j", 0.0663, 0.2091, 0.5], ["Ni", "8k", 0.1754, 0.6754, 0.2534], ["In", "4g", 0.3751, 0.8751, 0]], "relaxed_in": "r²SCAN", "starting_structure": "a calculated one from the Materials Project"}, "ground_state": {"method": "r²SCAN", "program": "dft", "energy_above_hull_meV_per_atom": 13}, "notes_on_the_results": {"notes": ["By their coarse meshes of k-points, the list's energies can be several meV off.", "The magnetic order is undecided, since the lowest states are too close to rank with confidence. One of them has a net moment of 2.6 μB per formula unit, and the values are for another. Ni spins are parallel out to 4.14 Å, and opposed in 2/3 of the Ni2–Ni2 pairs at 4.88 Å and in all of the Ni1–Ni1 pairs at 4.88 Å. Eu spins are opposed in all of the Eu–Eu pairs at 4.88 Å and in all at 5.78 Å. That leaves out the Ni atoms with smaller moments.", "This is the lowest state found from 81 collinear starts. The list's distances and energies, per magnetic atom, are from rougher runs with fewer k-points, on the structure relaxed from parallel spins. With the two compared states relaxed and with the full k-points, this state lies 17.2 meV per magnetic atom below parallel spins. The list leaves out further states, from +21 up. The atoms that count as magnetic here are all of the Eu and 5/9 of the Ni.", "In its magnetic order, a distortion shifts atoms by up to 0.02 Å, which is averaged out in the structure that is given."]}}